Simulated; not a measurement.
{"formula": "Sr3SiO", "space_group": "Pnma", "property": "point defect", "of": {"defect": "Si vacancy"}, "method": {"name": "DD-RSH-CAM supercell at one k-point, with the atoms held where r²SCAN+rVV10 left them after a search in PBEsol, and corrected for its size", "program": "VASP 6.6.1, with our DFT code for the band gap and the permittivities, and pydefect 0.10.1 for the correction", "known_error": "Seven anion vacancies' levels were 0.2 eV from measured ones on average."}, "notes": ["Those differ slightly, which adds to the error of any difference between the runs, and can by itself fail a check.", "Charges from +4 to +2 were calculated, in a supercell of 60 atoms whose images lie 10.0 Å apart. There, at one mean-value k-point, away from Γ, VASP relaxed five defect structures with PBEsol, and then, with r²SCAN+rVV10, the best at each charge that the defect held. A relaxation stops, often at its first step in the second functional, once it is predicted to gain under 4 meV more in the first or 8 meV in the second, and that gain is counted. One that runs out of steps may have up to 50 meV left. The size correction (after Kumagai and Oba) uses a static permittivity of 24 to 28 by axis, from our DFT code's perturbation theory with r²SCAN. That functional gives this crystal a direct gap of only 0.50 eV, so the permittivity is a rough one, from a coarse k-mesh that avoids the points of high symmetry."], "caution": "Some of these results are doubtful; see the notes after them.", "values": {"host_band_gap_eV": 0.65, "stable_charges": [2, 1, 0], "further_charges_may_be_stable": true, "transition_levels": [{"charges": "+2/+1", "above_valence_band_eV": 0.63, "below_conduction_band_eV": 0.02, "kind": "shallow donor"}, {"charges": "+1/0", "above_valence_band_eV": 0.65, "below_conduction_band_eV": 0.0, "kind": "shallow donor"}]}, "structure": {"cell": {"a": 7.099, "b": 10.046, "c": 7.103}, "sites": [["Sr", "4c", 0.0069, 0.25, 0.0559], ["Sr", "8d", 0.2237, 0.0289, 0.7234], ["Si", "4c", 0.4811, 0.25, -0.0042], ["O", "4a", 0, 0, 0]], "relaxed_in": "r²SCAN+rVV10", "starting_structure": "a measured one from the Crystallography Open Database"}, "ground_state": {"method": "r²SCAN+rVV10", "program": "our DFT code", "energy_above_hull_meV_per_atom": 0, "magnetic_order": "none"}, "notes_on_the_results": {"notes": ["VASP then ran DD-RSH-CAM on two of the defect's structures and on the perfect cell, with the atoms held. Those are the states that were stable in r²SCAN or might become so, and the hybrid hasn't tested any other charge. The valence-band top is the perfect cell's highest level, moved by r²SCAN's step from its k-point to the true top, and the gap of 0.6 eV is DD-RSH-CAM's by our DFT code. DD-RSH-CAM's share of exact exchange falls from 100% at short range to 9% at long range, which is the inverse of the crystal's electronic permittivity, and is half way between at 0.4 Å.", "As the Fermi level rises through the gap, the defect's charge goes from +2 to +1, then 0. (+2/+1) is shallow: no supercell had that charge, and a hydrogen-like model with a calculated band mass of 0.23 free-electron masses binds it by roughly 0.018 eV. (+1/0) is shallow: no supercell had that charge, and a hydrogen-like model with a calculated band mass of 0.23 free-electron masses binds it by under 0.01 eV. No negative state was found to be stable in the gap.", "Counting from the valence-band top, the study from r²SCAN+rVV10's energies, in HSE06's gap of 0.7 eV, has (+2/+1) shallow, about 0.018 eV from the conduction-band bottom by a hydrogen-like model; (+1/0) shallow, under 0.01 eV from the conduction-band bottom by a hydrogen-like model.", "At a charge of +2, its 9 nearest Sr (at first 3.19 to 3.76 Å away) move about 0.1 Å outwards.", "No run was made at a charge of +1 and 0, so a deeper state there isn't ruled out. No run was made at a negative charge, since the search stops where PBEsol shows no level of the defect's own for more electrons, so such a state isn't ruled out.", "A shallow level's depth isn't the hybrid's own, since the model takes its mass and permittivity from the study in r²SCAN. In our tests on nine oxides of Zn, Cd or main-group metals, DD-RSH-CAM's gap was always wider than the measured one, by 0.7 eV on average. So this gap may be too wide, and levels may lie nearer one edge or both than is given.", "The remaining notes are on the crystal's structure and ground state.", "In r²SCAN+rVV10, a gap as narrow as this crystal's is often half the real one, or less."]}, "run_times": {"this_property": ["Our DFT code, r²SCAN DFPT permittivity and Born charges with their ground state (20 atoms, 72 k-points, 576-point k-mesh for the density and further k-points of its own for the field's response): 4.7 min on 16 vCPUs (AMD EPYC).", "Our DFT code, RPA@r²SCAN dielectric matrix at one q-point with its ground state (20 atoms, 2 k-points, 2,113 empty bands, 100 eV screening cutoff): 88 s on 16 vCPUs (AMD EPYC).", "Our DFT code, DD-RSH-CAM single point (20 atoms, 32 k-points): 1.9 min on 32 vCPUs (AMD EPYC).", "Our DFT code, r²SCAN single point, 2 runs (20 atoms): 13 s (24 k-points) and 24 s (72 k-points) on 4 vCPUs (AMD EPYC).", "Our DFT code, r²SCAN single point with band energies (20 atoms, 54 k-points, bands at 74 k-points): 15 s on 16 vCPUs (AMD EPYC).", "Our DFT code, r²SCAN single point with band energies, 2 runs (20 atoms): 17 s (54 k-points, bands at 5 k-points) and 17 s (32 k-points, bands at 4 k-points) on 4 vCPUs (AMD EPYC).", "Our DFT code, HSE06 single point (20 atoms, 32 k-points): 62 s on 32 vCPUs (AMD EPYC).", "Our DFT code, r²SCAN DFPT permittivity and Born charges with their ground state (20 atoms, 3×3×3 k-mesh): 3.2 min on 16 vCPUs (AMD EPYC).", "Our DFT code, r²SCAN DFPT Γ-point phonons with their ground state (20 atoms, 3×3×3 k-mesh): 28 min on 16 vCPUs (AMD EPYC).", "pydefect, finite-size charge corrections, 9 runs: 2 to 3 s each on 4 vCPUs, summing to 23 s.", "Its runs, timed or not, include those on the perfect crystal, and the semilocal search for the defect's structures."]}}